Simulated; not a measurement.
{"formula": "CoSbS", "space_group": "Pbca", "property": "point defect", "of": {"defect": "P on S's site"}, "method": {"name": "HSE06 supercell at one k-point, with the atoms held where r²SCAN left them after a search in PBEsol, and corrected for its size", "program": "VASP 6.6.1, with our DFT code for the band gap and the permittivities, and pydefect 0.10.1 for the correction"}, "notes": ["Charges from +1 to −1 were calculated, in a supercell of 96 atoms whose images lie 11.8 Å apart. There, at one mean-value k-point, away from Γ, VASP relaxed eight defect structures with PBEsol, and then, with r²SCAN, the best at each charge that the defect held. A relaxation stops, often at its first step in the second functional, once it is predicted to gain under 4 meV more in the first or 8 meV in the second, and that gain is counted. One that runs out of steps may have up to 50 meV left. The size correction (after Kumagai and Oba) uses a static permittivity of 25 to 29 by axis."], "caution": "Some of these results are doubtful; see the notes after them.", "values": {"stable_charges": null, "transition_levels": null}, "structure": {"cell": {"a": 5.845, "b": 5.924, "c": 11.669}, "sites": [["Co", "8c", 0.0152, 0.1801, 0.1401], ["Sb", "8c", 0.1297, 0.1916, 0.9305], ["S", "8c", 0.1254, 0.5563, 0.1859]], "relaxed_in": "r²SCAN", "starting_structure": "a calculated one from the Materials Project"}, "ground_state": {"method": "r²SCAN", "program": "our DFT code", "energy_above_hull_meV_per_atom": 50, "magnetic_order": "none"}, "notes_on_the_results": {"notes": ["VASP then ran HSE06 on two of the defect's structures and on the perfect cell, with the atoms held. Those are the states that were stable in r²SCAN or might become so, and the hybrid hasn't tested any other charge. The valence-band top is the perfect cell's highest level, moved by r²SCAN's step from its k-point to the true top, and the gap of 1.0 eV is HSE06's by our DFT code. These values leave out spin–orbit coupling, which hardly changes the ground state's gap.", "Its levels in HSE06 aren't settled, since not every run finished soundly.", "Counting from the valence-band top, the study from r²SCAN's energies, in the same gap, has (0/−1) shallow, under 0.01 eV from the valence-band top by a hydrogen-like model.", "These further numbers aren't settled. HSE06 has only a state at a charge of −1, and so no level.", "The remaining notes are on the crystal's structure and ground state.", "The crystal lies 50 meV per atom above another structure of this formula, a measured one (COD 9004094) in space group Pbca too but with its atoms arranged differently.", "In r²SCAN, a gap as narrow as this crystal's is often half the real one, or less."], "on_the_method": {"known_error": "Only two deep acceptors' levels were checked, which were 0.06 and 0.13 eV deeper than measured."}}, "run_times": {"this_property": ["Our DFT code, r²SCAN single point (24 atoms, 24 k-points): 30 s on 4 vCPUs (Intel Xeon).", "Our DFT code, HSE06 single point with band energies (24 atoms, 75 k-points, bands at 8 k-points): 9.8 min on 32 vCPUs (Intel Xeon).", "Our DFT code, HSE06 single point (24 atoms, 75 k-points): 4.2 min on 32 vCPUs (Intel Xeon).", "Our DFT code, r²SCAN single point with band energies (24 atoms, 75 k-points, bands at 4 k-points): 44 s on 4 vCPUs (Intel Xeon).", "Our DFT code, r²SCAN DFPT Γ-point phonons, permittivity and Born charges with their ground state (24 atoms, 100 k-points, further k-points of its own for the field's response): 8.1 min on 16 vCPUs (Intel Xeon).", "pydefect, finite-size charge corrections, 8 runs: 2 to 3 s each on 4 vCPUs (AMD EPYC), summing to 17 s.", "Its runs, timed or not, include those on the perfect crystal, and the semilocal search for the defect's structures."]}}